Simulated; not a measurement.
{"formula": "K6Na15Tl18H", "space_group": "Pm-3", "property": "orbital make-up of the electronic states", "method": {"name": "r²SCAN, with Löwdin's projections of the states", "program": "our DFT code", "known_error": "In our tests on 61 crystals, our DFT code and VASP agreed within 0.05 eV on a centre and 1 point on a share nine times in ten, but another choice of orbitals often changes a share by 10 to 60% of itself, and typically moves a centre by 0.1 eV, or by 0.3 for an early metal's d and 0.7 for a metal's p."}, "notes": ["Our DFT code projects the states on free atoms' orbitals, made orthogonal by Löwdin's method, and our own script averages over energy, so counts and shares are approximate.", "A shell's centre is the mean energy of the middle 80% of its filled states, over all its element's atoms, and its marks are the means around their 10% and 90% points. Its count includes its share of the bonds, so a formally empty shell has one too.", "Energies are from the valence-band top, and states are counted down to −12 eV, or −17 for K 3p, Tl 6s and Tl 6p. A shell may have gaps between its marks, so its centre is a mean and needn't be a level. Weight in a distant band can pull a mark far out, and the centre too.", "The shares of the highest filled and the lowest empty state are means over any states that are degenerate with them. Those within 0.3 eV can differ, since a flatter band nearby can outweigh that state.", "The rest of the states lies in shells that aren't named, such as most elements' outer s, or in no orbital, as between the atoms. Most metals' empty p shells aren't projected on, so their neighbours' counts and shares take in part of that weight.", "These states are calculated without spin–orbit coupling, which would split Tl 6p, and could mix or swap the make-up of the band edges.", "The remaining notes are on the crystal's structure and ground state.", "With spin–orbit coupling a gap in r²SCAN is usually too narrow, so it needn't be nearer the real one than the gap without."], "caution": "The crystal's structure or ground state is in some doubt; see the notes after the results.", "values": {"filled_shells": {"K 3p": {"electrons_per_atom": 6.0, "centre_eV": -15.6, "lower_mark_eV": -15.7, "upper_mark_eV": -15.6}, "Tl 6s": {"electrons_per_atom": 1.6, "centre_eV": -5.98, "lower_mark_eV": -8.2, "upper_mark_eV": -3.6}, "Tl 6p": {"electrons_per_atom": 2.2, "centre_eV": -1.6, "lower_mark_eV": -6.5, "upper_mark_eV": -0.3}, "H 1s": {"electrons_per_atom": 0.8, "centre_eV": -4.82, "lower_mark_eV": -9.1, "upper_mark_eV": -2.6}}, "shares_within_0.3_eV_of_the_valence_band_top_percent": {"Tl 6p": 86, "Tl 6s": 8, "the rest": 6}, "shares_within_0.3_eV_of_the_conduction_band_bottom_percent": {"Tl 6p": 51, "Tl 6s": 18, "H 1s": 1, "the rest": 30}, "shares_of_the_highest_filled_state_percent": {"Tl 6p": 89, "Tl 6s": 7, "the rest": 3}, "shares_of_the_lowest_empty_state_percent": {"Tl 6p": 70, "Tl 6s": 2, "the rest": 27}}, "structure": {"cell": {"a": 10.663}, "sites": [["K", "6f", 0.1855, 0, 0.5], ["Na", "1a", 0, 0, 0], ["Na", "6g", 0.3273, 0.5, 0], ["Na", "8i", 0.2796, 0.2796, 0.2796], ["Tl", "6h", 0.2748, 0.5, 0.5], ["Tl", "12j", 0, 0.1552, 0.2533], ["H", "1b", 0.5, 0.5, 0.5]], "relaxed_in": "r²SCAN", "starting_structure": "a calculated one from the Materials Project"}, "ground_state": {"method": "r²SCAN", "program": "our DFT code", "energy_above_hull_meV_per_atom": 33, "magnetic_order": "none"}, "notes_on_the_results": {"notes": ["The highest energy at which K 3p holds most of the states is −15.55 eV, and the next band begins 3.20 eV above that.", "The remaining notes are on the crystal's structure and ground state.", "In r²SCAN, a gap as narrow as this crystal's is often half the real one, or less.", "Spin–orbit coupling takes the ground state's density of states at the Fermi level from 0.00 to 0.06 per eV per atom."]}, "run_times": {"this_property": ["Our DFT code, r²SCAN single point with density of states (40 atoms, 3×3×3 k-mesh, 6×6×6 k-mesh for the density of states): 99 s on 16 vCPUs (Intel Xeon)."]}}